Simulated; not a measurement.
{"formula": "MgV4O10", "space_group": "P-1", "property": "electric field gradients and quadrupole couplings", "method": {"name": "r²SCAN+U (U = 1 eV on V)", "program": "dft", "known_error": "In our tests on 74 crystals, none a known magnet or with a U, 83 quadrupole couplings lay typically 10% from the measured ones, but small ones can be far off, and in four salts with nearly degenerate d orbitals Fe's Mössbauer splittings were mostly 1.6 to 3 times too large."}, "notes": ["The gradients are for atoms at rest. Vzz is the tensor's principal value of largest size. A coupling is the size of eQVzz/h, for the isotope's tabulated quadrupole moment Q (Stone, IAEA, INDC(NDS)-0833, 2021). A site's number counts its element's sites in the structure's order.", "The gradients are those of the magnetic state, whose order, uneven filling of the orbitals or slight distortion can give a site a gradient or an asymmetry that the structure's symmetry forbids. Where it makes a site's atoms differ, the largest is given. An NQR line leaves out the hyperfine field of that order, which would split it.", "The remaining notes are on the crystal's structure and ground state.", "r²SCAN+U can choose the wrong magnetic order, or give one to a crystal that really has none.", "A U can give moments to a compound with one d electron that really has none, as it does the metal SrVO₃, and VO₂, whose ions really pair."], "caution": "Some of these results are doubtful; see the notes after them.", "structure": {"cell": {"a": 5.635, "b": 5.803, "c": 6.577, "alpha": 91.97, "beta": 103.93, "gamma": 103.05}, "sites": [["Mg", "1a", 0, 0, 0], ["V", "2i", 0.1628, 0.5525, 0.2785], ["V", "2i", 0.3941, 0.658, 0.8359], ["O", "2i", 0.0067, 0.251, 0.7813], ["O", "2i", 0.0582, 0.7199, 0.8083], ["O", "2i", 0.295, 0.574, 0.5392], ["O", "2i", 0.3834, 0.1031, 0.1328], ["O", "2i", 0.3946, 0.5749, 0.1287]], "relaxed_in": "r²SCAN+U (U = 1 eV on V)", "starting_structure": "a calculated one from the Materials Project"}, "values": {"sites": {"Mg": {"Vzz_1e21_V_per_m2": 0.85, "asymmetry": 0.59, "isotope": "25Mg", "quadrupole_coupling_size_MHz": 4.11, "highest_NQR_line_MHz": 1.16}, "V1": {"Vzz_1e21_V_per_m2": -3.78, "asymmetry": 0.79, "Vzz_axis": "towards a neighbouring O", "isotope": "51V", "quadrupole_coupling_size_MHz": 4.75, "highest_NQR_line_MHz": 0.95}, "V2": {"Vzz_1e21_V_per_m2": 8.3, "asymmetry": 0.1, "Vzz_axis": "at 14° to its shortest bond (to O)", "isotope": "51V", "quadrupole_coupling_size_MHz": 10.4, "highest_NQR_line_MHz": 2.24}, "O1": {"Vzz_1e21_V_per_m2": -2.71, "asymmetry": 0.22, "isotope": "17O", "quadrupole_coupling_size_MHz": 1.68, "highest_NQR_line_MHz": 0.498}, "O2": {"Vzz_1e21_V_per_m2": -4.25, "asymmetry": 0.37, "isotope": "17O", "quadrupole_coupling_size_MHz": 2.63, "highest_NQR_line_MHz": 0.769}, "O3": {"Vzz_1e21_V_per_m2": 4.33, "asymmetry": 0.71, "isotope": "17O", "quadrupole_coupling_size_MHz": 2.68, "highest_NQR_line_MHz": 0.745}, "O4": {"Vzz_1e21_V_per_m2": -0.37, "asymmetry": 0.84, "isotope": "17O", "quadrupole_coupling_size_MHz": 0.226, "highest_NQR_line_MHz": 0.061}, "O5": {"Vzz_1e21_V_per_m2": -3.81, "asymmetry": 0.65, "isotope": "17O", "quadrupole_coupling_size_MHz": 2.36, "highest_NQR_line_MHz": 0.661}}}, "ground_state": {"method": "r²SCAN+U", "program": "dft", "energy_above_hull_meV_per_atom": 30, "magnetic_order": "antiferromagnetic"}, "notes_on_the_results": {"notes": ["By Löwdin's projections, V1's d orbitals hold 3.23 electrons, and dxy + dx²−y² − (dxz + dyz)/2 − dz² is −0.11, with z along the axis of Vzz; V2's d orbitals hold 3.24 electrons, and dxy + dx²−y² − (dxz + dyz)/2 − dz² is +0.33, with z along the axis of Vzz. These counts move charge from anions to cations, so they compare only between sites with like neighbours, and to about 0.03 electron. A positive imbalance makes Vzz more positive, but uneven p orbitals, which aren't counted, often outweigh it.", "Where the asymmetry is near 1, Vzz's sign and axis say little.", "The remaining notes are on the crystal's structure and ground state.", "The crystal's relaxation moved far from the starting structure.", "The crystal's relaxation began in space group P1 with 15 atoms in the primitive cell, and ended within 0.03 Å of the higher symmetry of space group P-1.", "Another structure of this formula, one from the Materials Project in space group P-1 too but with its atoms arranged differently, lies 10 meV per atom below the crystal.", "The electrons with a U may settle in several states, and this is the lowest that a search found in this cell."]}, "run_times": {"this_property": ["r²SCAN+U single point with electric field gradients (30 atoms, 120 k-points, spin-polarised): 61 s on 16 vCPUs (AMD EPYC).", "r²SCAN+U single point (30 atoms, 120 k-points, spin-polarised): 65 s on 16 vCPUs (AMD EPYC).", "Together these used 34 vCPU-minutes."]}}